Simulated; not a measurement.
{"formula": "Cd7ZnTe8", "space_group": "F-43m", "property": "refractive index and optical absorption", "method": {"name": "r²SCAN with spin–orbit coupling, by independent particles, with the shift that would give HSE06's gap without the coupling, and without excitons, local fields or phonons", "program": "dft", "known_error": "In our tests it missed 15 measured gaps of compounds of Tl, Pb or Bi by 0.4 eV on average, mostly too low, and eight refractive indices were 4% too high."}, "notes": ["Each transition is smeared by 0.1 eV, which limits how well an onset is placed.", "The onsets share the error of HSE06's gap. In our tests on 150 semiconductors to which it gave 1 to 4 eV, HSE06 missed the measured gap by 0.3 eV on average, and was up to about 1 eV too narrow in ionic ones.", "The remaining notes are on the crystal's structure and ground state.", "Without spin–orbit coupling, a narrow gap in r²SCAN+rVV10 of a compound of Sb, Te, Hg or Tl can be too wide as well as too narrow.", "With spin–orbit coupling a gap in r²SCAN+rVV10 is usually too narrow, so it needn't be nearer the real one than the gap without."], "caution": "Some of these results are doubtful; see the notes after them.", "values": {"refractive_index_at_long_wavelengths": 2.7, "electronic_permittivity": 7.28, "refractive_index_at_589_nm": 3.02, "abbe_number": null, "onset_of_direct_absorption_at_1_per_μm_eV": 1.42, "onset_above_band_gap_eV": 0.08, "onset_of_direct_absorption_at_10_per_μm_eV": 2.79, "direct_absorption_at_589_nm_per_μm": 3.4, "efficiency_of_an_ideal_solar_cell_0.5_μm_thick_by_direct_absorption_percent": 30.1}, "structure": {"cell": {"a": 12.924}, "sites": [["Cd", "4a", 0, 0, 0], ["Cd", "24g", 0.0015, 0.25, 0.25], ["Zn", "4b", 0.5, 0.5, 0.5], ["Te", "16e", 0.3804, 0.3804, 0.3804], ["Te", "16e", 0.8749, 0.8749, 0.8749]], "relaxed_in": "r²SCAN+rVV10", "starting_structure": "an ordered model of a disordered alloy, made by putting other elements into a structure from the Materials Project or the Crystallography Open Database and relaxing it with the learned potential PET-OMat"}, "ground_state": {"method": "r²SCAN+rVV10", "program": "dft", "energy_above_hull_meV_per_atom": 7, "magnetic_order": "none"}, "notes_on_the_results": {"notes": ["Every transition is moved up by 0.37 eV, which without the coupling would make the least direct gap 1.61 eV, as in HSE06. The coupling narrows r²SCAN's least direct gap by 0.26 eV, to 0.97 eV, which the shift makes 1.35 eV. It narrows r²SCAN's band gap by 0.26 eV, and the same change turns the 1.61 eV in HSE06 into 1.35 eV.", "Up to 8 eV, the mean ε₂, smoothed, has peaks of 16 at 5.1 eV and 8.8 at 6.4 eV.", "Light of 589 nm lies above the direct gap, so the index there is the real part of a complex one, which we haven't tested and which can change fast with the wavelength. The index rises by 0.1807 from 656 to 486 nm, for an Abbe number of 11.2, which doesn't count, since the crystal absorbs at or near those wavelengths.", "Sunlight (AM1.5G) offers 34.8 mA/cm² above the band gap of 1.35 eV, of which a film 500 nm thick on a mirror, with no reflection at its front, absorbs 31.3. With only the radiative loss of a perfect absorber with that gap, a film's efficiency would be 30.1%.", "Without the coupling, by the same functional and shift, absorption would reach 1 per μm at 1.65 eV, which is 0.04 eV above its band gap of 1.61 eV; at 589 nm the absorption would be 4.4 per μm and the index 3.02; a film's efficiency would be 28.4%.", "The remaining notes are on the crystal's structure and ground state.", "The ground state's band edges weren't searched for again with spin–orbit coupling, so its gap with that may be too wide."]}, "run_times": {"this_property": ["r²SCAN single point, 2 runs (16 atoms): 9 s (16 k-points) and 15 s (4×4×4 k-mesh) on 4 vCPUs (AMD EPYC).", "r²SCAN single point with band energies, 2 runs (16 atoms, 16 k-points): 8 s (bands at 2 k-points) and 26 s (bands at 22 k-points) on 4 vCPUs (AMD EPYC).", "HSE06 single point with band energies (16 atoms, 3×3×3 k-mesh, bands at 1 k-point): 51 s on 16 vCPUs (AMD EPYC).", "r²SCAN+SOC single point with band energies (16 atoms, 16 k-points, with a search for the band edges over many further k-points): 16 s on 16 vCPUs (AMD EPYC).", "r²SCAN+SOC single point with independent-particle optics (16 atoms, 4×4×4 k-mesh, 16×16×16 k-mesh for the optics, 186 empty bands): 59 min on 32 vCPUs (AMD EPYC).", "r²SCAN single point with independent-particle optics (16 atoms, 4×4×4 k-mesh, 16×16×16 k-mesh for the optics, 93 empty bands): 5.8 min on 16 vCPUs (AMD EPYC).", "r²SCAN single point with independent-particle optics (16 atoms, 3×3×3 k-mesh, 93 empty bands): 4.3 min on 4 vCPUs (AMD EPYC).", "Together these used 34 vCPU-hours."]}}